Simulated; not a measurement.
{"formula": "Au3SnP7", "space_group": "P2_1/m", "property": "surface energy and band edges", "of": {"face": "(0 1 0)", "termination": "half a plane of AuSnP, with Au at 1.66 Å beneath it as cut"}, "method": {"name": "r²SCAN on a slab, with HSE06 for the band edges that are marked so", "program": "dft", "known_error": "In our tests on ten faces, ionisation energies were on average 0.4 eV off in HSE06 and 0.8 in r²SCAN, and up to 1.1 and 1.7 too low (MgO), and seven faces' affinities 0.3 and 0.4 eV off on average, and up to 0.9 and 1.2; the surface energy is untested."}, "notes": ["The band edges given are the crystal's own.", "Broken P–P bonds may be left dangling, and a face that rebonds can have a far lower energy and other band edges.", "The surface stress is rough: in our test on one face of a metal, it went from 0.8 to 1.9 N/m with the mesh and the thickness.", "The cut leaves half of one plane on each side, and a face that ends in a whole plane can have very different values.", "The cut breaks 2.6 Au–P (2.47 Å), 2.6 Au–Sn (2.83 Å), 2.6 P–P (2.21 Å) and 2.6 Sn–P (2.64 Å) bonds per nm², besides 2.6 Au–Au (2.95 Å) contacts, for the two new faces together.", "The slab is bare and stoichiometric. A learned potential (PET-OMat) chose its cut and starting positions, from which r²SCAN relaxed it, with its middle held. A reconstruction may have been missed.", "The values leave out spin–orbit coupling."], "caution": "Some of these results are doubtful; see the notes after them.", "values": {"surface_energy_J_per_m2": 0.7, "ionisation_energy_eV": 4.56, "electron_affinity_eV": 4.44, "ionisation_energy_hse06_eV": 4.69, "electron_affinity_hse06_eV": 4.22, "work_function_eV": 4.73, "gap_at_face_eV": 0.0, "tensile_surface_stress_averaged_over_directions_N_per_m": 0.2, "outer_atoms_move_out_from_slab_middle_A": {"Au": -0.35, "Sn": -0.33, "P": -0.02}}, "structure": {"cell": {"a": 6.331, "b": 11.06, "c": 6.449, "beta": 108.72}, "sites": [["Au", "2e", 0.0715, 0.25, 0.3157], ["Au", "4f", 0.3146, 0.6, 0.6881], ["Sn", "2e", 0.69, 0.25, 0.9585], ["P", "2e", 0.2635, 0.25, 0.7146], ["P", "4f", 0.1653, 0.0788, 0.8337], ["P", "4f", 0.2004, 0.5882, 0.2908], ["P", "4f", 0.2812, 0.0917, 0.195]], "relaxed_in": "r²SCAN", "starting_structure": "a calculated one from the Materials Project", "slab": {"atoms": 88, "thickness_A": 22.1, "surface_cell": {"a": 7.45, "b": 10.39, "gamma": 88.9}}}, "ground_state": {"method": "r²SCAN", "program": "dft", "energy_above_hull_meV_per_atom": 0, "magnetic_order": "none"}, "notes_on_the_results": {"notes": ["The face has states of its own at the Fermi level. Moments or a larger reconstruction could open a gap and lower the energy.", "In the slab's middle the Fermi level lies 0.2 eV under the crystal's gap. In a thick crystal, charge would pass between the face and the inside and bend the bands, so the ionisation energy and the affinity may be too low by about as much.", "HSE06 was run on a mesh that is coarse for a slab with no gap, so its band edges are less sure.", "Another cut of this face gives 0.78 J/m², as the mean of its two sides.", "The remaining notes are on the crystal's structure and ground state.", "In r²SCAN, a gap as narrow as this crystal's is often half the real one, or less."]}, "run_times": {"this_property": ["The learned potential PET-OMat, first guess at the structure, which DFT may not use (22 atoms): 13 s on 4 vCPUs (AMD EPYC).", "The learned potential PET-OMat, screening and relaxations of candidate slabs, 3 runs (at most 128 atoms): from 73 s (1 face) to 5.7 min (13 faces) on 16 vCPUs (AMD EPYC), summing to 8.5 min.", "r²SCAN relaxation in a fixed cell, 12 runs (cell with vacuum): from 31 s (44 atoms, 8 k-points, 6 steps) to 3.0 min (88 atoms, 20 k-points, 5 steps) on 16 vCPUs (AMD EPYC), summing to 14 min.", "r²SCAN single point, 19 runs: from 12 s (22 atoms, 100 k-points) to 4.5 min (88 atoms, 48 k-points, cell with vacuum) on 16 vCPUs (AMD EPYC), summing to 20 min.", "r²SCAN single point with band energies, 2 runs (cell with vacuum): 97 s (66 atoms, 45 k-points, bands at 14 k-points) and 6.3 min (88 atoms, 48 k-points, bands at 17 k-points) on 16 vCPUs (AMD EPYC).", "r²SCAN single point with band energies, 2 runs (22 atoms, bands at 1 k-point): 22 s (48 k-points) and 25 s (40 k-points) on 4 vCPUs (AMD EPYC).", "HSE06 single point with band energies, 3 runs (22 atoms, 40 k-points): from 41 s (bands at 4 k-points) to 44 s (bands at 9 k-points) on 32 vCPUs (AMD EPYC), summing to 2.1 min.", "HSE06 single point, 4 runs (cell with vacuum): from 78 s (22 atoms, 16 k-points) to 3.9 min (44 atoms, 8 k-points) on 16 vCPUs (AMD EPYC), summing to 10 min.", "Together these used 17 vCPU-hours.", "These runs were for 4 cuts of its faces together."]}}